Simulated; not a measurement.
{"formula": "Pd2HfAl", "space_group": "P6_3/mmc", "property": "relaxed structure and formation energy", "method": {"name": "r²SCAN", "program": "dft", "known_error": "On alloys and other crystals with few anions or none in our tests, it missed measured formation enthalpies by 0.05 eV per atom and volumes by 1.5% on average. Its competing phases and elements may have used any of our builds. Put on one zero, their energies agreed within 0.13 meV per atom in nine of ten, but about one magnetic run in fifty ended in another state."}, "notes": ["A learned potential took the relaxation's first steps, and DFT finished it. No distortion of lower symmetry was looked for, except any that an order of spins or orbitals brings, so the crystal may be unstable against one.", "The values with spin–orbit coupling rest on a further run, with no atom moved. All the others leave it out.", "The hull is built from a list of measured and predicted phases of these elements, in the same method. Most of those were relaxed by a learned potential and then loosely by DFT, which in a few left the potential's cell as it was.", "In our tests the cohesive energies of 22 transition metals missed by 0.4 eV per atom on average, and a compound carries its elements' errors in proportion.", "The states at the Fermi level are averaged over about 0.1 eV.", "The formation energy is relative to fcc Pd (ferromagnetic in r²SCAN, unlike the real metal; the moments lower that metal by about 10 meV per Pd atom), hcp Hf and fcc Al."], "structure": {"cell": {"a": 4.265, "c": 8.541}, "sites": [["Pd", "4f", "1/3", "2/3", 0.5861], ["Hf", "2c", "1/3", "2/3", 0.25], ["Al", "2a", 0, 0, 0]], "relaxed_in": "r²SCAN", "before_relaxation": {"source": "a calculated one from the Alexandria database", "space_group": "P6_3/mmc", "cell": {"a": 4.29, "c": 8.592}, "sites": [["Pd", "4f", "1/3", "2/3", 0.5867], ["Hf", "2c", "1/3", "2/3", 0.25], ["Al", "2a", 0, 0, 0]]}}, "values": {"formation_energy_eV_per_atom": -0.842, "energy_above_hull_meV_per_atom": 0, "cohesive_energy_eV_per_atom": 5.38, "band_gap_eV": 0.0, "states_at_fermi_level_per_eV_per_atom": 0.57, "unenhanced_sommerfeld_coefficient_mJ_per_K2_per_mol_of_atoms": 1.33, "density_g_per_cm3": 10.32, "volume_Å3_per_atom": 16.82, "magnetic_order": "none", "formation_energy_with_spin_orbit_eV_per_atom": -0.842, "band_gap_with_spin_orbit_eV": 0.0, "states_at_fermi_level_with_spin_orbit_per_eV_per_atom": 0.57, "dimensions_of_bonding": 3, "is_polar": false, "nearest_neighbours_Å": {"Pd–Al": 2.57, "Pd–Hf": 2.83}, "neighbours": {"Pd": "3 Al at 2.57 Å, 4 Pd (1 at 2.80 and 3 at 2.87 Å) and 4 Hf (3 at 2.83 and 1 at 2.87 Å)", "Hf": "8 Pd (6 at 2.83 and 2 at 2.87 Å) and 6 Al at 3.26 Å", "Al": "6 Pd at 2.57 Å and 6 Hf at 3.26 Å"}, "lowest_mixture_of_other_formulas": [{"formula": "HfPdAl", "space_group": "P-62c", "share_of_atoms": 0.5, "formation_energy_eV_per_atom": -0.77, "structure_is_by_analogy": true}, {"formula": "HfPd3", "space_group": "P6_3/mmc", "share_of_atoms": 0.333, "formation_energy_eV_per_atom": -0.881, "structure_is_from": "the Materials Project"}, {"formula": "PdAl", "space_group": "P2_13", "share_of_atoms": 0.167, "formation_energy_eV_per_atom": -0.926, "structure_is_from": "the Materials Project"}], "energy_above_that_mixture_meV_per_atom": -9}, "measured": ["Measured on Pd2HfAl (L2_1, Fm-3m): band gap 0 eV (a metal, no gap)."], "notes_on_the_results": {"notes": ["Another structure of this formula, one from the Materials Project in space group Fm-3m, lies 7 meV per atom above the crystal.", "No lower state came from starting with parallel or opposed spins."]}, "run_times": {"relaxation_and_ground_state": ["The learned potential PET-MAD, first guess at the structure, which DFT may not use (8 atoms): 10 s on 4 vCPUs (AMD EPYC).", "r²SCAN single point, 8 runs: from 9 s (8 atoms, 81 k-points, spin-polarised) to 31 s (16 atoms, 128 k-points, spin-polarised, light settings) on 4 vCPUs (Intel Xeon), summing to 2.0 min.", "r²SCAN single point, 2 runs (16 atoms, 128 k-points, spin-polarised, light settings): 13 to 22 s each on 16 vCPUs (Intel Xeon).", "r²SCAN relaxation (8 atoms, 405 k-points, 5 steps): 23 s on 4 vCPUs (Intel Xeon).", "r²SCAN single point with band energies (8 atoms, 405 k-points, bands at 158 k-points): 32 s on 4 vCPUs (Intel Xeon).", "r²SCAN single point with density of states (8 atoms, 196 k-points, 1,568-point k-mesh for the density of states): 9 s on 4 vCPUs (AMD EPYC).", "r²SCAN+SOC single point with density of states (8 atoms, 196 k-points, 1,568-point k-mesh for the density of states): 22 s on 16 vCPUs (Intel Xeon).", "Together these used 28 vCPU-minutes."]}}